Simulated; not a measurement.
{"material": "amorphous Ti₇₃Hf₂₇ oxide", "nominal_atomic_percent": {"Hf": 9.0, "O": 66.67, "Ti": 24.33}, "how_its_cells_were_made": "The learned potential PET-MAD-S 1.6 cooled 6 melts of about 100 atoms (starting temperature 3500 to 4000 K) at 77 to 88 K/ps, with its pressure corrected to DFT's, to 45% of their starting temperature, and then to 300 K in a few ps. VASP, in r²SCAN+rVV10 without spin, then relaxed each glass's atoms and volume at 0 K. Springs kept the hot anions from pairing. So fast a quench leaves more disorder than a real glass has, and the composition may really crystallise or unmix.", "cell": "Number 1 of 6. One cell's values scatter about the glass's.", "atoms_in_the_cell": {"Hf": 9, "O": 66, "Ti": 24}, "structure": {"method": "A learned potential's quench, last relaxed in r²SCAN+rVV10 by our DFT code.", "cubic_cell_side_angstrom": 10.44, "positions_angstrom": {"Hf": [[0.31, 2.54, 7.5], [5.1, 0.88, 1.19], [7.86, 8.42, 6.86], [10.09, 6.32, 8.35], [2.46, 9.05, 3.34], [2.47, 8.06, 6.72], [10.16, 6.96, 4.84], [7.48, 1.93, 4.13], [2.39, 1.73, 2.67]], "O": [[2.4, 6.52, 0.48], [6.18, 0.67, 2.98], [8.85, 0.44, 3.98], [4.38, 7.59, 7.59], [3.98, 2.54, 1.49], [8.4, 7.03, 3.68], [6.49, 8.33, 5.32], [9.35, 4.1, 7.44], [3.62, 2.47, 4.01], [4.16, 4.6, 5.19], [9.84, 2.11, 5.55], [8.45, 5.69, 9.3], [6.27, 3.38, 3.13], [6.27, 5.26, 7.76], [9.05, 8.82, 1.93], [2.74, 9.97, 7.11], [0.98, 4.73, 8.9], [1.52, 2.43, 0.83], [9.73, 1.65, 8.98], [7.27, 3.1, 5.82], [8.47, 10.23, 10.29], [1.39, 8.41, 4.96], [2.16, 2.14, 8.44], [5.33, 10.2, 8.05], [9.6, 8.36, 8.1], [3.48, 6.84, 5.46], [9.41, 8.82, 5.45], [3.31, 4.86, 2.33], [6.77, 7.84, 8.52], [6.81, 1.97, 0.9], [1.34, 9.14, 1.53], [5.6, 5.9, 2.71], [4.1, 1.25, 9.81], [0.95, 3.05, 3.18], [0.95, 6.38, 6.49], [0.62, 9.8, 9.71], [1.36, 3.61, 6.02], [1.71, 7.34, 8.58], [8.34, 5.32, 1.86], [8.73, 6.56, 6.67], [3.35, 9.03, 9.78], [3.36, 7.45, 2.52], [8.81, 3.29, 0.36], [9.26, 4.96, 4.94], [10.3, 7.19, 10.41], [6.24, 4.7, 0.28], [3.32, 5.21, 7.45], [8.01, 10.33, 7.5], [0.26, 0.41, 6.97], [5.85, 9.65, 0.24], [7.52, 7.33, 0.61], [1.34, 5.39, 4.16], [3.49, 0.06, 2.2], [4.65, 1.91, 7.01], [6.27, 8.55, 2.8], [1.29, 0.34, 3.84], [0.35, 7.12, 2.78], [10.02, 1.16, 1.58], [6.43, 5.79, 5.36], [0.38, 4.9, 1.41], [4.02, 9.48, 4.58], [6.5, 0.6, 5.44], [5.02, 6.97, 10.27], [8.91, 3.04, 3.05], [3.58, 4.36, 10.0], [7.04, 2.13, 8.62]], "Ti": [[2.52, 5.56, 9.13], [8.09, 1.71, 9.99], [6.74, 6.02, 9.47], [10.14, 9.97, 0.96], [9.33, 6.82, 1.46], [1.61, 5.81, 2.24], [9.71, 10.19, 8.38], [5.73, 9.76, 4.27], [10.22, 0.08, 5.01], [4.32, 6.33, 1.47], [2.96, 2.69, 10.19], [10.18, 3.03, 1.61], [4.51, 3.92, 3.48], [10.38, 3.59, 4.61], [7.87, 4.68, 6.5], [6.69, 6.95, 3.89], [2.37, 5.13, 5.71], [7.29, 3.92, 1.5], [5.09, 8.57, 9.09], [1.79, 8.35, 10.27], [7.3, 8.94, 1.2], [4.91, 5.97, 6.5], [3.57, 0.85, 7.98], [6.3, 1.14, 7.25]]}}, "density": {"method": "The volume that VASP's r²SCAN+rVV10 gave after the learned potential's quench.", "known_error": "It was 4% from the measured density (root mean square) in 45 oxide glasses and dense films.", "g_per_cm3": 5.56}, "thermal_conductivity": {"method": "Calculated by the harmonic theory of Allen and Feldman, in r²SCAN+rVV10 without spin, by our plane-wave PAW DFT code. That relaxed the cell's atoms again at its volume, to 0.003 eV/Å, and found its force constants by perturbation theory, at 500 eV and Γ. They were interpolated to 4×4×4 wavevectors, with the long-ranged forces of the Born charges. A mode's diffusivity sums its couplings to the others by the heat flux, and we gave that sum's delta function a Gaussian's standard deviation of 1.2 meV, which is four spacings of the lower half of the modes. The modes have Bose–Einstein statistics, and the structure is frozen at every temperature. Anharmonicity, the long free paths of sound waves, any electrons' heat and a film's interfaces are left out.", "known_error": "It usually reads low, and it failed its check on films. For about 55 bulk oxide glasses at room temperature, it gave a median 0.8 of the measured value, and 0.65 to 1.1 for eight in ten. About a quarter of those were measured as diffusivities, which we multiplied by our own heat capacities. For 19 oxide and nitride films the median was 0.8 too, but that range was 0.5 to 1.6, and it predicted the changes between one laboratory's films no better than assuming none. In–Zn and In–Ga–Zn oxides read 0.45 to 0.75, and no oxide of Hf or Zr could be checked. Other temperatures are nearly unchecked, and the cold values can be much lower still, as Si₃N₄'s was at 100 K.", "cautions": ["Some of these results are doubtful; see the notes after them."], "at_300_k_w_per_m_k": 1.04, "along_x_y_and_z_at_300_k_w_per_m_k": [1.05, 1.03, 1.03], "by_temperature_w_per_m_k": {"100 K": 0.46, "150 K": 0.671, "200 K": 0.832, "250 K": 0.95, "300 K": 1.04, "400 K": 1.15, "500 K": 1.21, "600 K": 1.25}, "notes_on_the_results": {"cautions": ["In this cell, some interpolated modes away from Γ are imaginary, and are left out."]}}, "dielectric_response": {"method": "Perturbation theory in r²SCAN+rVV10 by our DFT code, on a shifted 2×2×2 mesh, with the ions' part from the harmonic modes at Γ. One soft mode can dominate that part in a cell.", "known_error": "These weren't themselves checked against measurements. In 356 oxide cells both constants were a median 2% above those of a method in VASP, whose static constant erred by about 25% against measured oxides. That one was 1.6 to 1.8 times too high for five of nine films with much La or Zr, and only 0.4 to 0.6 of the four highest measured constants, those of Nb₂O₅, SrTa₂O₆, LaLuO₃ and a bismuth borate.", "electronic_dielectric_constant": 5.23, "static_dielectric_constant": 30.9, "mean_born_charges_e": {"Hf": 5.51, "O": -2.61, "Ti": 5.12}}, "run_times": ["r²SCAN+rVV10 relaxation, perturbation theory with a field and Allen–Feldman sums in our DFT code (99 atoms): 543 s on 16 vCPUs (AMD EPYC)."]}